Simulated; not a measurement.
{"formula": "GaN", "space_group": "F-43m", "property": "point defect", "of": {"defect": "interstitial Ga"}, "method": {"name": "DD-RSH-CAM supercell at one k-point, with the atoms held where r²SCAN left them after a search in PBEsol, and corrected for its size", "program": "VASP 6.6.1, with our DFT code for the band gap and the permittivities, and pydefect 0.10.1 for the correction", "known_error": "This sort of defect wasn't checked systematically, but donors' levels deeper than 0.1 eV were 0.4 eV from measured ones on average, and anion vacancies' 0.2 eV."}, "notes": ["Each charge's spin was chosen in PBEsol, at a k-point that splits degenerate levels, so a higher one may be the true one. Only the nearest neighbours are listed, so longer bonds may be left out.", "The remaining notes are on the crystal's structure and ground state.", "The gap in r²SCAN is typically 20 to 30% too narrow, by our tests."], "caution": "Some of these results are doubtful; see the notes after them.", "structure": {"cell": {"a": 4.498}, "sites": [["Ga", "4a", 0, 0, 0], ["N", "4c", 0.25, 0.25, 0.25]], "relaxed_in": "r²SCAN", "starting_structure": "a calculated one from the Open Quantum Materials Database"}, "values": {"host_band_gap_eV": 3.42, "stable_charges": null, "transition_levels": [{"charges": "+3/+1", "above_valence_band_eV": null, "below_conduction_band_eV": null}, {"charges": "+1/0", "above_valence_band_eV": null, "below_conduction_band_eV": null}]}, "ground_state": {"method": "r²SCAN", "program": "our DFT code", "energy_above_hull_meV_per_atom": 7, "magnetic_order": "none"}, "repeats": [{"of": "the study of a defect in DD-RSH-CAM", "report": ["Where the record gives no value, any figure that this repeat has for it isn't a value either.", "Our DFT code repeated one DD-RSH-CAM run for each charge that counts, on the structure that was picked from VASP's runs. It finds the defect stable at a charge of +2, where in VASP a carrier has a wide orbital, which in so small a cell gains too much by exchange with itself. That leaves the levels unsettled.", "These further numbers aren't settled. By our DFT code's own states, at +3, +2, +1, 0 and −1, (+3/+2) lies 0.14 eV below the conduction-band bottom.", "The gap, the step from the supercell's k-point to the true valence-band top and the permittivity weren't repeated. Our DFT code's orbitals weren't examined, so VASP's runs decide which states count.", "The repeat doesn't remove any doubt that the notes give."], "run_times": {"this_calculation": ["Our DFT code, DD-RSH-CAM single point, 6 runs (1 k-point): from 95 s (54 atoms) to 4.7 min (55 atoms, spin-polarised, charged cell) on 16 vCPUs (AMD EPYC), summing to 14 min.", "pydefect, finite-size charge corrections, 4 runs: 2 to 3 s each on 4 vCPUs (Intel Xeon), summing to 11 s.", "Our DFT code, r²SCAN single point with band energies (2 atoms, 9×9×9 k-mesh, bands at 26 k-points): 4 s on 4 vCPUs (AMD EPYC).", "Together these used 3.8 vCPU-hours."]}}], "notes_on_the_results": {"notes": ["Charges from +3 to −1 were calculated, in a supercell of 54 atoms whose images lie 9.5 Å apart. There, at one mean-value k-point, away from Γ, VASP relaxed 14 defect structures with PBEsol, and then, with r²SCAN, the best at each charge that the defect held. A relaxation stops, often at its first step in the second functional, once it is predicted to gain under 4 meV more in the first or 8 meV in the second, and that gain is counted. One that runs out of steps may have up to 50 meV left. The size correction (after Kumagai and Oba) uses a static permittivity of 9.9.", "VASP then ran DD-RSH-CAM on five of the defect's structures and on the perfect cell, with the atoms held. Those are the states that were stable in r²SCAN or might become so, and the hybrid hasn't tested any other charge. The valence-band top is the perfect cell's highest level, moved by r²SCAN's step from its k-point to the true top, and the gap of 3.4 eV is DD-RSH-CAM's by our DFT code. DD-RSH-CAM's share of exact exchange falls from 100% at short range to 18% at long range, which is the inverse of the crystal's electronic permittivity, and is half way between at 0.3 Å.", "As the Fermi level rises through the gap, the defect's charge seems to go from +3 to +1, then 0. (+3/+1) isn't settled: at a charge of +1, a further electron may well be held like the one before it, but this method can't show by how much. (+1/0) isn't settled: at a charge of +1, a further electron may well be held like the one before it, but this method can't show by how much. It isn't known whether the defect can turn negative.", "Counting from the valence-band top, the study from r²SCAN's energies, in HSE06's gap of 3.0 eV, has (+3/+2) not settled; (+2/+1) not settled; (+1/0) not settled. Not all of that study's levels are settled.", "At a charge of +3, it has 4 N at 1.91 Å. At a charge of +2, with one unpaired electron and 45% of the atoms' spin on four N and three Ga, it has 4 N at 1.93 Å.", "These further numbers aren't settled. By DD-RSH-CAM's own states, at +3, +2, +1, 0 and −1, (+1/0) lies 0.03 eV inside the conduction band, and (+2/+1) lies 0.71 eV inside the conduction band. The energy of an electron in a wide orbital depends on the cell. At its one k-point, the perfect crystal's lowest empty level lies 1.65 eV above the conduction-band bottom, and the electron gains up to 0.39 eV by exchange with itself.", "The remaining notes are on the crystal's structure and ground state.", "The crystal lies 7 meV per atom above another structure of this formula, one from the Materials Project in space group P6_3mc."]}, "run_times": {"this_property": ["Our DFT code, r²SCAN DFPT permittivity and Born charges with their ground state (2 atoms, 9×9×9 k-mesh, 9×9×9 k-mesh for the density and further k-points of its own for the field's response): 8 s on 4 vCPUs (Intel Xeon Platinum 8488C).", "Our DFT code, RPA@r²SCAN dielectric matrix at one q-point with its ground state (2 atoms, 16 k-points, 204 empty bands, 150 eV screening cutoff): 1 s on 4 vCPUs (AMD EPYC).", "Our DFT code, DD-RSH-CAM single point (2 atoms, 7×7×7 k-mesh): 3 s on 16 vCPUs (AMD EPYC).", "Our DFT code, r²SCAN single point (2 atoms, 7×7×7 k-mesh): 3 s on 4 vCPUs (Intel Xeon 6975P-C).", "Our DFT code, HSE06 single point (2 atoms, 7×7×7 k-mesh): 2 s on 16 vCPUs (AMD EPYC).", "Our DFT code, r²SCAN single point with band energies (2 atoms, 9×9×9 k-mesh, bands at 4 k-points): 5 s on 4 vCPUs (AMD EPYC).", "Our DFT code, r²SCAN DFPT Γ-point phonons, permittivity and Born charges with their ground state (2 atoms, 9×9×9 k-mesh, 9×9×9 k-mesh for the density and further k-points of its own for the field's response): 14 s on 4 vCPUs (Intel Xeon Platinum 8124M).", "pydefect, finite-size charge corrections, 24 runs: 2 to 3 s each on 4 vCPUs (AMD EPYC), summing to 50 s.", "Its runs, timed or not, include those on the perfect crystal, and the semilocal search for the defect's structures."]}}